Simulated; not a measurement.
{"formula": "As2O3", "space_group": "P2_1", "property": "spontaneous polarisation and its reversal", "method": {"name": "r²SCAN+rVV10, by the Berry phase along a path from a relaxed non-polar structure, at 0 K", "program": "The DFT code, with our own scripts for that structure, the path, the branch and the barrier", "known_error": "No measurement tests this route's polarisation, but those of 22 ferroelectric phases were typically 28% from the measured ones in our tests."}, "notes": ["The polarisation by this route is the change from the reference, a non-polar structure halfway to the reversed crystal, on the one branch that the Berry phase follows over 7 points of a path from there to the crystal, which are interpolated and not relaxed. It is the charge that this route carries, and one that moves other atoms, or turns whole molecules, can give another size or the opposite sign.", "The reference was relaxed with its symmetry held, and is given with its own axes, origin and order of sites.", "The shifts of the crystal's sites run from the reference to the crystal, and are measured from the mean of the O atoms.", "The ideal field comes from the path's steepest slope of the energy against the polarisation, with the whole crystal turning over at once. Real crystals switch at far lower fields, by moving the walls between domains, if they don't break down first.", "Of six far references that were found, DFT was given only the one that a learned potential, PET-OMat, chose after relaxing each itself. No value here is the potential's.", "References were sought only in the crystal's primitive cell. An antipolar order that needs a larger cell wasn't tried, and could lie far lower, even below the crystal.", "The remaining notes are on the crystal's structure and ground state.", "The gap in r²SCAN+rVV10 is typically 20 to 30% too narrow, by our tests."], "caution": "Some of these results are doubtful; see the notes after them.", "structure": {"cell": {"a": 8.213, "b": 4.505, "c": 8.839, "beta": 102.72}, "sites": [["As", "2a", 0.0805, -0.0198, 0.1238], ["As", "2a", 0.1321, 0.4247, 0.5623], ["As", "2a", 0.368, 1.116, 0.9393], ["As", "2a", 0.4197, 0.5, 0.376], ["O", "2a", 0.0462, 0.7974, 0.9373], ["O", "2a", 0.0733, 0.8062, 0.5356], ["O", "2a", 0.2182, 0.3738, 0.3923], ["O", "2a", 0.2785, 0.1236, 0.1088], ["O", "2a", 0.4601, 0.6737, 0.5658], ["O", "2a", 0.4296, 0.4973, 0.9553]], "relaxed_in": "r²SCAN+rVV10", "starting_structure": "a calculated one from the Materials Project"}, "values": {"spontaneous_polarisation_μC_per_cm2": null, "switching_barrier_upper_bound_meV_per_atom": 66.3, "polar_well_depth_upper_bound_meV_per_atom": -4.4, "ideal_switching_field_upper_bound_MV_per_cm": 63.4, "polarisation_by_this_route_μC_per_cm2": 38.6, "its_components_along_the_axes_μC_per_cm2": {"b": 38.6}, "quanta_between_branches_μC_per_cm2": {"b": 22.6}, "shifts_along_the_polarisation_Å": {"As1": -0.02, "As2": 0.18, "As3": 0.35, "As4": 0.27, "O1": -0.11, "O2": 0.19, "O3": 0.11, "O4": 0.22, "O5": 0.33, "O6": -0.73}, "reference_band_gap_eV": 3.63, "reference_energy_above_the_crystal_meV_per_atom": -4.4, "reference_structure": {"space_group": "P2_1/c", "cell": {"a": 8.027, "b": 4.553, "c": 10.67, "beta": 124.91}, "sites": [["As", "4e", 0.0542, 0.2283, 0.3755], ["As", "4e", 0.4208, 0.6729, 0.3057], ["O", "4e", 0.0958, 0.6109, 0.8145], ["O", "4e", 0.1675, 0.6376, 0.1314], ["O", "4e", 0.4606, 0.0524, 0.2865]]}}, "ground_state": {"method": "r²SCAN+rVV10", "program": "dft", "energy_above_hull_meV_per_atom": 11, "magnetic_order": "none"}, "notes_on_the_results": {"notes": ["The polarisation is given as this route's and not as the crystal's, since the route breaks covalent bonds of As and O, and so doesn't show that a field could reverse the crystal.", "Barrier to reversal: at most 66.3 meV per atom, which is the rise out of the reference, since that lies lower. The crystal needs only 61.9 meV per atom, or less, to fall into it, over a hump at 40% of the way. The points between the two are interpolated and not relaxed, and another route could be easier.", "The path has a gap at every point that was calculated.", "The search went on to far references, which take a large shear, or a shift of over 1.2 Å for some atom or 0.56 Å as a root mean square. Their paths' values are printed only for comparison, since a real crystal may well not switch by so long a route.", "A far one, in space group C2/c, lies 6.0 meV per atom above the crystal. Its unrelaxed path's barrier is 76.3 meV per atom, and it carries 6.6 μC/cm².", "The reference lies below the crystal, so the crystal is at best metastable.", "The remaining notes are on the crystal's structure and ground state.", "The crystal's relaxation moved far from the starting structure.", "The crystal lies 11 meV per atom above another structure of this formula, a measured one (COD 9009693) in space group P2_1/c."]}, "run_times": {"this_property": ["r²SCAN+rVV10 relaxation, 5 runs (20 atoms): from 9 s (120 k-points, 2 steps) to 42 s (32 k-points, 12 steps) on 16 vCPUs, summing to 2.0 min.", "r²SCAN+rVV10 single point with band energies, 3 runs: from 5 s (10 atoms, 64 k-points, bands at 121 k-points) to 16 s (20 atoms, 32 k-points, bands at 93 k-points) on 16 vCPUs, summing to 31 s.", "r²SCAN+rVV10 single point with band energies, 2 runs (10 atoms, 64 k-points): 14 s (bands at 22 k-points) and 15 s (bands at 35 k-points) on 4 vCPUs (Intel Xeon).", "r²SCAN+rVV10 single point with Berry-phase polarisation, 17 runs (20 atoms, 54 k-points): 30 to 43 s each on 4 vCPUs (Intel Xeon), summing to 10 min.", "The learned potential PET-OMat, screening of polarisation-switching paths (20 atoms, 6 paths): 49 s on 4 vCPUs (AMD EPYC).", "r²SCAN+rVV10 single point (10 atoms, 240 k-points): 13 s on 4 vCPUs (Intel Xeon).", "Together these used 87 vCPU-minutes."]}}